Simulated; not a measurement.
{"property": "adsorption energy", "adsorbate": "B2H6", "adsorbate_name": "diborane", "adsorbate_formula": "H6B2", "surface": "bare Cu₂O(111)", "series": ["Adsorption of B2H6 on bare oxides, changing the oxide"], "definition": "The energy of the slab with one adsorbate, less those of the relaxed clean slab and the free adsorbate, so that a negative one means binding. It has no zero-point, thermal or spin–orbit term.", "method": "Plane-wave PAW DFT, with a dipole correction and Gaussian smearing of 0.01 eV, extrapolated to none. r²SCAN+rVV10 relaxed the slabs at a cutoff of 570 eV with the Γ point. rev-vdW-DF2, RPBE-D3, HSE06-D3 and ωB97M-V are self-consistent single points on those structures, at 510 eV (570 for ωB97M-V). D3 is the dftd3 library's, with zero damping for RPBE and Becke–Johnson damping for HSE06. The free adsorbate is in a box, at Γ. The DFT code's cutoffs are the middle of a smooth edge, and its single points have its search for lower electronic states. The slab's runs have no spin, and that with the adsorbate was tested for a magnetic state.", "slab": "The slab was cut from the bulk crystal, with 4 trilayers, of which the lowest 2 are held. Its back is bare and relaxed. Its cell has 32 O and 64 Cu, and one adsorbate on one side, which is 0.81 per nm².", "search": "The learned potential PET-MAD with D3 proposed poses from 80 starts and 48 further moves, and a second search proposed other sites for a product. DFT took a few steps in 13 trials, and went on to relax 6. The search was for the whole molecule, and didn't look for its reactions, whose products may lie much lower. Starts were put in contact, so a barrier may lie between the gas and a structure here.", "known_errors": "Against 25 measured energies of small molecules on bare MgO, TiO₂ and ZnO, r²SCAN+rVV10 passed our check. It missed them by 0.12 eV on average (20% of their mean), always binding too strongly, and changes between like cases by 0.08 eV (23%). The other methods' errors in the energies were 9% in rev-vdW-DF2, 17% in RPBE-D3, 24% in HSE06-D3 and 19% in ωB97M-V. None of those adsorbates had B, so this case counts as unchecked. In 76 adsorptions of molecules on silicon and, less often, its oxide and nitride, mostly weak ones, the mean differences from our values corrected to CCSD(T) were 8% (0.05 eV) for r²SCAN+rVV10, 10% for rev-vdW-DF2, 12% for ωB97M-V, 15% for RPBE-D3 and 17% for HSE06-D3. In 70 random cases, two searches that were at least as thorough as this one differed by over 0.05 eV in five (by up to 1.2 eV, or about 50%), and in a sixth only one of them found a minimum with the molecule whole. So a lower structure is missed in a few per cent or more. In 25 cases, 1.3 to 2 times the area moved the energy by 0.02 eV on average (1%), and 0.19 at most. In 27 cases on nine crystalline faces, a slab half as thick again moved it by 0.01 eV on average (1%) and 0.08 at most, but on rutile TiO₂(110) the thickness moved it by up to 0.3 eV (12%).", "notes": ["This is the stoichiometric face, whose singly bonded Cu have sunk sideways, 1.6 Å from their sites, and move easily. A face without them may be more stable, and wasn't tried.", "Relaxed again without the adsorbate, the slab ended 0.12 eV below its first form in r²SCAN+rVV10, and the energies count from that lower one. The search was then made again on the lowered slab, and its counts are of that second one."], "adsorption_energy_eV": {"r²SCAN+rVV10": -0.79, "rev-vdW-DF2": -0.66, "RPBE-D3": -0.85, "HSE06-D3": -0.89, "ωB97M-V": -0.85}, "agreement": "The 5 functionals agree on the sign. They span 0.23 eV, or 29% of r²SCAN+rVV10's value.", "lower_product_from_another_start": {"about": "So in r²SCAN+rVV10 the whole adsorbate is at best metastable. The barrier to this wasn't calculated and may be high, and other products may lie lower.", "binding": "1 of its B is bonded to 1 Cu of the surface; 1 of its B is bonded to 1 O of the surface; 2 of its H are each bonded to 1 Cu of the surface. It has rearranged. Within the adsorbate 1 B–H bond opened.", "energy_from_the_same_zero_eV": {"r²SCAN+rVV10": -1.46, "rev-vdW-DF2": -1.24, "RPBE-D3": -1.48, "HSE06-D3": -1.72, "ωB97M-V": -1.72}}, "log10_of_the_desorption_rate_per_s": {"about": "Only an estimate, which takes the binding energy for the barrier. Its prefactor of 1e15 per second is assumed, and could be off by two or three powers of ten. Each 0.1 eV of error in the energy is about another, and r²SCAN+rVV10 mostly binds too strongly, so the true rate is probably higher, and may lie outside the range. A reaction may come first.", "150 °C": {"r²SCAN+rVV10": 6, "range_over_the_functionals": [4, 7]}, "300 °C": {"r²SCAN+rVV10": 8, "range_over_the_functionals": [7, 9]}}, "in_r²SCAN+rVV10": {"geometry": {"about": "A bond here is a distance within 0.4 Å of the sum of two covalent radii, or 0.3 Å with H.", "binding": "1 of its H is bonded to 1 Cu of the surface; 1 of its B is bonded to 1 Cu of the surface.", "bonds_to_the_surface": {"adsorbate H (which had bonds to 1 B) to surface Cu (which had bonds to 1 O)": {"ang": [1.6], "bond_index_ICOBI": [0.15]}, "adsorbate B (which had bonds to 4 H) to surface Cu (which had bonds to 1 O)": {"ang": [2.18], "bond_index_ICOBI": [0.2]}}, "height_of_its_lowest_B_over_the_outermost_O_ang": 1.55, "its_most_changed_bonds_free_and_adsorbed_ang": {"B–H": [[1.188, 1.261], [1.313, 1.332], [1.313, 1.329], [1.313, 1.305]]}, "largest_move_in_the_slab_but_for_H_ang": {"Cu": 0.8}, "shortest_distance_to_its_periodic_images_ang": 9.75}, "parts_of_the_energy_eV": {"straining_the_slab": 0.28, "straining_the_adsorbate": 0.13, "joining_the_two_in_those_shapes": -1.2}, "rVV10's_term_within_the_whole_eV": -0.2, "bader_charges_e": {"net_on_the_adsorbate's_atoms": 0.05, "at_its_closest_bonds_before_and_after": {"adsorbate H (which had bonds to 1 B)": [-0.61, -0.55], "adsorbate B (which had bonds to 4 H)": [1.89, 1.79], "surface Cu (which had bonds to 1 O)": [0.33, 0.5]}}, "dipole_of_the_free_adsorbate_debye": 0.0, "shift_of_the_vacuum_level_on_adsorption_eV": -0.37, "structure": {"about": "In Å, from the slab's nearest atom, with z along the outward normal.", "cell_ang": [[11.965, 0.0, 0.0], [-5.982, 10.362, 0.0], [0.0, 0.0, 30.0]], "adsorbate": ["B 0.36 1.07 3.58", "H -0.74 1.38 3.86", "H 0.39 -0.23 3.28", "H 1.30 1.28 4.28", "B 0.63 0.24 2.08", "H 1.70 -0.15 1.74", "H 0.64 1.51 2.36", "H -0.48 -0.03 1.53"], "nearest_atoms_of_the_slab": ["Cu 0.00 0.00 0.00", "O 0.71 2.98 0.55", "Cu -2.69 0.17 -0.22", "Cu 3.79 -0.55 -0.16", "O -2.76 -1.52 0.43", "Cu 2.21 2.20 -0.08", "Cu -1.27 -2.32 -0.21", "O 3.60 -2.20 0.54", "Cu -0.88 2.53 -0.20", "Cu 2.01 -2.74 -0.12", "O 3.73 1.27 -0.52", "O 0.64 0.03 -1.77", "O -2.62 2.00 -0.50", "O 0.28 -3.27 -0.50"]}}, "orbital_levels_from_the_vacuum_eV": {"about": "A thin slab's edges differ from a thick crystal's, and may be those of either face. An empty level within 1.2 eV of the vacuum is left out.", "r²SCAN+rVV10": {"free_adsorbate": {"highest_filled": -8.14, "lowest_empty": -1.6}, "clean_slab_on_the_mesh": {"highest_filled": -5.03, "lowest_empty": -4.17}, "with_the_adsorbate_on_the_mesh": {"highest_filled": -4.66, "lowest_empty": -3.75, "shares_of_those_on_the_adsorbate": [0.0, 0.0]}}, "HSE06": {"free_adsorbate": {"highest_filled": -8.85, "lowest_empty": -1.37}, "clean_slab_on_the_mesh": {"highest_filled": -5.62, "lowest_empty": -3.61}, "with_the_adsorbate_on_the_mesh": {"highest_filled": -5.26, "lowest_empty": -3.19, "shares_of_those_on_the_adsorbate": [0.0, 0.01]}}}, "runs_below": "They are those on the slab with its adsorbate, and any that ran out of memory. The references' had like inputs, and are left out with their warnings. The first steps were stopped after six on purpose, which the DFT code can call a failure.", "run_times": ["search for poses with the learned potential PET-MAD-S 1.6.0 and D3, 2 runs (104 atoms): 1,091 to 1,418 s each on 16 vCPUs (AMD EPYC).", "r²SCAN+rVV10 first steps from several poses in the DFT code, 8 runs (104 atoms): 169 to 1,964 s each on 8 vCPUs (AMD EPYC, Intel Xeon).", "r²SCAN+rVV10 relaxation, 10 runs (104 atoms): 127 to 433 s each on 8 vCPUs (AMD EPYC, Intel Xeon).", "relaxations with a learned potential, and not DFT, 2 runs (104 atoms): 35 to 50 s each on one shared H100.", "r²SCAN+rVV10 single point, 6 runs (104 atoms): 325 to 745 s each on 8 vCPUs (AMD EPYC, Intel Xeon).", "rev-vdW-DF2 and RPBE single points, 2 runs (104 atoms): 160 to 162 s each on 8 vCPUs (Intel Xeon).", "HSE06 single point, 2 runs (104 atoms): 581 to 1,188 s each on 8 vCPUs (AMD EPYC, Intel Xeon).", "run in the DFT code that needed more memory, 2 runs: 1,672 to 1,918 s each on 8 vCPUs (Intel Xeon).", "ωB97M-V single point, 2 runs (104 atoms): 1,426 to 2,738 s each on 16 vCPUs (Intel Xeon)."]}